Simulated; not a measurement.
{"formula": "Y2AgIn2", "space_group": "Amm2", "property": "optical response and colour of a metal", "method": {"name": "r²SCAN", "program": "dft", "known_error": "In our tests on 21 metals, its reflectance near 633 nm missed the measured one by 4 percentage points in the median, but by 19 to 28 in copper, TiN and AuAl₂, and in an earlier test by 38 in VN."}, "notes": ["The spectrum is that of independent particles, without local fields or spin–orbit coupling. The free electrons' damping isn't calculated, but taken as 0.1 eV. The transitions between bands are smeared by 0.1 eV, and their lifetimes, which would smooth peaks and dips, are left out.", "A reflectance is a flat surface's at normal incidence, and the colour is that of its mirror reflection in daylight. They and ε are means over polarisations. The film is free-standing and has that mean ε, and the sunlight is AM1.5G. The sphere is far smaller than the wavelength, and a value for a range is a mean over photon energy. The dip is the lowest clear local minimum from 390 to 750 nm, and its place is only rough.", "r²SCAN puts the filled d bands of Ag too high, so any transitions from them begin too low, in a true metal by some tenths of an eV.", "The lowest plasmon is taken as the first energy at which ε₁ rises through zero with an ε₂ under 2, or under 5 if that zero is sharp. The strongest peak of energy loss can lie far higher. Over 8 eV ε₁ often grazes zero, so the plasmon can be many eV wide, and another zero could have counted. Its energy hasn't been tested against measurement."], "structure": {"cell": {"a": 3.525, "b": 4.678, "c": 14.977}, "sites": [["Y", "2a", 0, 0, 0], ["Y", "2a", 0, 0, 0.232], ["Ag", "2b", 0.5, 0, 0.4184], ["In", "2b", 0.5, 0, 0.6126], ["In", "2b", 0.5, 0, 0.8185]], "relaxed_in": "r²SCAN", "starting_structure": "a calculated one from the Alexandria database"}, "values": {"unscreened_plasma_energy_of_free_electrons_eV": 3.9, "least_unscreened_plasma_energy_over_polarisations_eV": 3.34, "polarisation_of_plasmon_and_onset": "along a", "lowest_plasmon_eV": 12.19, "interband_onset_eV": null, "reflectance_percent": {"450 nm": 44, "550 nm": 46, "633 nm": 50, "650 nm": 49}, "permittivity_at_633_nm": {"ε1": 0.43, "ε2": 16}, "dip_in_reflectance": {"wavelength_nm": 470, "reflectance_percent": 44}, "interband_ε2": {"0.5 eV": 55, "0.75 eV": 31, "1 eV": 24, "1.25 eV": 20, "1.5 eV": 16, "2 eV": 15, "3 eV": 16, "5 eV": 7.2}, "colour_CIELAB": {"L*": 74, "a*": 3, "b*": 2, "C*": 3}, "sunlight_absorbed_by_an_opaque_piece_percent": 46, "daylight_through_a_10_nm_film_percent": 31, "width_of_hyperbolic_range_eV": 0.0, "absorption_of_a_small_sphere_in_water_um2_per_um3": {"400 to 700 nm": 16, "700 to 1350 nm": 7.5}, "mean_interband_ε2_from_800_to_2500_nm": 27}, "ground_state": {"method": "r²SCAN", "program": "dft", "energy_above_hull_meV_per_atom": 36, "magnetic_order": "none"}, "notes_on_the_results": {"notes": ["The free electrons' plasma energy is 3.90 eV (4.6 along a, 3.3 along b and 3.7 along c). The plasmon is given for light polarised along a, where the crystal conducts best. That polarisation's ε₁ first rises through zero at 1.60 eV, but with an ε₂ of 13 that is too damped to count as a plasmon. The lowest zero that is sharp, or has little loss, is the plasmon at 12.19 eV.", "Up to 8 eV, the mean ε₂ of the transitions between bands has a local peak of 16 at 3.0 eV. For light polarised along a, the ε₂ of the transitions between bands is already over 1 at 0.3 eV, the lowest energy that is looked at, so no onset is given. A clear window, in which it stays under 1 just above the plasmon, is looked for only where the plasmon lies under 5 eV.", "At 633 nm, by axis, ε is −0.03 + 18i along a, −0.26 + 14i along b and 1.6 + 16i along c. Depending on the polarisation, it reflects 52% along a, 49% along b and 48% along c, a contrast of 4 points.", "The absorption of a small sphere of it in water has no strong, clear peak between 0.5 and 5 eV, but rises to 79 μm² per μm³ by 5 eV. The sphere's plasmon needs ε₁ near −3.5 and a small ε₂.", "From 1.88 eV to 2.62 eV, ε₁ is negative for one polarisation and positive for another, and that is the widest of several such stretches. But to count as hyperbolic it has to be larger in size than ε₂ in both, and no such range is 0.05 eV wide. Within that stretch it comes nearest at 2.44 eV, where ε is −1.5 + 14i along a, 3.7 + 12i along b and 3.0 + 13i along c."]}, "run_times": {"this_property": ["r²SCAN single point with independent-particle optics (5 atoms, 480 k-points, 120-point k-mesh for the optics, 80 bands, k·p interpolation between the k-points): 46 s on 4 vCPUs (AMD EPYC)."]}}